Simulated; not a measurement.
{"formula": "YSc2AgC", "space_group": "P4/mmm", "property": "relaxed structure and formation energy", "method": {"name": "r²SCAN", "program": "dft", "known_error": "On alloys and other crystals with few anions or none in our tests, it missed measured formation enthalpies by 0.05 eV per atom and volumes by 1.5% on average. Its competing phases and elements may have used any of our builds. Put on one zero, their energies agreed within 0.13 meV per atom in nine of ten, but about one magnetic run in fifty ended in another state."}, "notes": ["A learned potential took the relaxation's first steps, and DFT finished it. No distortion of lower symmetry was looked for, except any that an order of spins or orbitals brings, so the crystal may be unstable against one.", "The hull is built from a list of measured and predicted phases of these elements, in the same method. Most of those were relaxed by a learned potential and then loosely by DFT, which in a few left the potential's cell as it was.", "In our tests the cohesive energies of 22 transition metals missed by 0.4 eV per atom on average, and a compound carries its elements' errors in proportion.", "The states at the Fermi level are averaged over about 0.1 eV.", "Our list of phases has no other structure of this formula, so none was compared."], "values": {"formation_energy_eV_per_atom": -0.419, "energy_above_hull_meV_per_atom": 57, "cohesive_energy_eV_per_atom": 4.95, "band_gap_eV": 0.0, "states_at_fermi_level_per_eV_per_atom": 0.53, "unenhanced_sommerfeld_coefficient_mJ_per_K2_per_mol_of_atoms": 1.26, "density_g_per_cm3": 4.96, "volume_Å3_per_atom": 20.02, "magnetic_order": "none", "dimensions_of_bonding": 3, "is_polar": false, "nearest_neighbours_Å": {"Sc–C": 2.24, "Y–C": 2.5, "Y–Ag": 3.16}, "neighbours": {"Y": "2 C at 2.50 Å (180° apart), 4 Ag at 3.16 Å and 8 Sc at 3.35 Å", "Sc": "2 C at 2.24 Å (180° apart), 4 Sc at 3.16 Å, 4 Y at 3.35 Å and 4 Ag at 3.35 Å", "Ag": "4 Y at 3.16 Å and 8 Sc at 3.35 Å [cuboctahedron]", "C": "4 Sc at 2.24 Å and 2 Y at 2.50 Å [CSc₄Y₂ octahedron]"}, "lowest_mixture_of_other_formulas": [{"formula": "Sc2C", "space_group": "R-3m", "share_of_atoms": 0.6, "formation_energy_eV_per_atom": -0.579, "structure_is_by_analogy": true}, {"formula": "YAg", "space_group": "Pm-3m", "share_of_atoms": 0.4, "formation_energy_eV_per_atom": -0.323, "structure_is_from": "the Materials Project"}], "energy_above_that_mixture_meV_per_atom": 57}, "structure": {"cell": {"a": 4.474, "c": 5.001}, "sites": [["Y", "1a", 0, 0, 0], ["Sc", "2e", 0, 0.5, 0.5], ["Ag", "1c", 0.5, 0.5, 0], ["C", "1b", 0, 0, 0.5]], "relaxed_in": "r²SCAN", "before_relaxation": {"source": "a calculated one from the Alexandria database", "space_group": "P4/mmm", "cell": {"a": 4.49, "c": 5.025}, "sites": [["Y", "1a", 0, 0, 0], ["Sc", "2e", 0, 0.5, 0.5], ["Ag", "1c", 0.5, 0.5, 0], ["C", "1b", 0, 0, 0.5]]}}, "notes_on_the_results": {"notes": ["The formation energy is relative to hcp Y (ferromagnetic in r²SCAN, unlike the real metal; the moments lower that metal by about 40 meV per Y atom), hcp Sc (ferromagnetic in r²SCAN, unlike the real metal; the moments lower that metal by about 40 meV per Sc atom), fcc Ag and graphite.", "No lower state came from starting with parallel spins. The first, coarse run had moments, which died in the relaxation."]}, "run_times": {"relaxation_and_ground_state": ["The learned potential PET-MAD, first guess at the structure, which DFT may not use (5 atoms): 15 s on 4 vCPUs (AMD EPYC).", "r²SCAN single point, 5 runs (5 atoms): from 6 s (320 k-points, light settings) to 12 s (864 k-points) on 4 vCPUs (AMD EPYC), summing to 44 s.", "r²SCAN relaxation, 2 runs (5 atoms, 360 k-points, spin-polarised, 5 steps): 15 to 22 s each on 4 vCPUs (AMD EPYC).", "r²SCAN single point with band energies (5 atoms, 490 k-points, bands at 209 k-points): 12 s on 4 vCPUs (AMD EPYC).", "Together these used 7.2 vCPU-minutes."]}}